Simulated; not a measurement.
{"formula": "BiMg2O2(PO4)", "space_group": "Pnma", "property": "point defect", "of": {"defect": "Li on Mg's site", "site": ["Mg", "4c", 0.4058, 0.25, 0.7984]}, "method": {"name": "r²SCAN supercell at one k-point, searched from several starting structures in PBEsol, corrected for its size, and set against HSE06's band edges", "program": "VASP 6.6.1, with our DFT code for the band edges and the permittivity, and pydefect 0.10.1 for the correction", "known_error": "Twenty-four acceptors' levels were 0.26 eV from measured ones on average, and mostly too deep, and localised holes were up to 0.8 eV too deep; formation energies were 0.5 eV off for Schottky and Frenkel pairs, nearly all in halides, and a like calculation of neutral oxygen vacancies was 0.8 eV off."}, "notes": ["Charges from +1 to −1 were calculated, in a supercell of 80 atoms whose images lie 9.4 Å apart. There, at one mean-value k-point, away from Γ, VASP relaxed nine defect structures with PBEsol, and then, with r²SCAN, the best at each charge that the defect held. A relaxation stops, often at its first step in the second functional, once it is predicted to gain under 4 meV more in the first or 8 meV in the second, and that gain is counted. One that runs out of steps may have up to 50 meV left. The size correction (after Kumagai and Oba) uses a static permittivity of 7.6 to 16.2 by axis. Of two sites it is on the one that is lowest at a charge of −1, by 0.13 eV in PBEsol. Its other charges were started only there, and on another site its levels may differ.", "Only the nearest neighbours are listed, so longer bonds may be left out. In such a compound of Bi, HSE06's gap may be too wide as well as too narrow, and the levels' depths err with it. The edges' error also passes into the formation energies of charged states, and of those with a shallow or localised carrier.", "The remaining notes are on the crystal's structure and ground state.", "With spin–orbit coupling a gap in r²SCAN is usually too narrow, so it needn't be nearer the real one than the gap without."], "caution": "Some of these results are doubtful; see the notes after them.", "values": {"host_band_gap_eV": 5.08, "stable_charges": [0, -1], "further_charges_may_be_stable": true, "transition_levels": [{"charges": "0/-1", "above_valence_band_eV": 1.35, "below_conduction_band_eV": 3.73, "kind": "hole localised at the defect"}], "formation_energy_with_fermi_level_at_valence_band_top_eV": {"0": 1.55, "-1": 2.9}, "formation_energy_with_fermi_level_in_mid_gap_eV": 0.36, "growth_for_these_energies": {"favours_the_defect": "most", "chemical_potentials_from_elements_at_0_K_eV": {"Li": -3.07, "Mg": -4.85}, "in_equilibrium_with": ["O₂ gas at 1000 K and 1 bar", "solid MgO from the Materials Project", "solid LiMgPO₄ from the Materials Project", "solid Bi₁₅O₂₁(PO₄) from the Materials Project"]}, "unpaired_electrons": {"0": 1, "-1": 0}, "capture_of_a_carrier": {"charge_before": 0, "captures": "electron", "zero_phonon_line_eV": 3.73, "relaxation_energy_eV": 1.06, "mean_phonon_energy_meV": 54, "huang_rhys_factor": 19.5, "classical_barrier_to_nonradiative_capture_eV": 1.68, "emission_peak_if_radiative_eV": 2.67, "emission_width_at_300_K_eV": 0.64}}, "structure": {"cell": {"a": 11.901, "b": 5.286, "c": 7.808}, "sites": [["Bi", "4c", 0.0971, 0.25, 0.0088], ["Mg", "4c", 0.4011, 0.25, 0.1906], ["Mg", "4c", 0.4058, 0.25, 0.7984], ["P", "4c", 0.1983, 0.25, 0.4823], ["O", "4c", 0.2551, 0.25, 0.3068], ["O", "4c", 0.284, 0.25, 0.6274], ["O", "8d", 0.0045, 0.5019, 0.8281], ["O", "8d", 0.1245, 0.0077, 0.4946]], "relaxed_in": "r²SCAN", "starting_structure": "a calculated one from the Materials Project"}, "ground_state": {"method": "r²SCAN", "program": "our DFT code", "energy_above_hull_meV_per_atom": 0, "magnetic_order": "none"}, "notes_on_the_results": {"notes": ["Aligned by the mean electrostatic potential, HSE06's valence-band top lies 0.57 eV below r²SCAN's, and its conduction-band bottom 0.22 eV above r²SCAN's, whose gap is 4.29 eV with the supercell's settings. These values leave out spin–orbit coupling, which narrows the ground state's gap by 0.45 eV. Unless it is said below, a deep level stays put while those edges move, so its depth changes by that edge's shift.", "At the level (0/−1) the hole is localised on a pair of O that were 2.61 Å apart. Its energy is taken from the orbital that it empties, in the distorted cell with that orbital filled, since r²SCAN would spread it out, and moves with the valence-band top from r²SCAN to HSE06. It isn't known whether the defect can turn positive, since no starting structure put a second hole into the first one's distortion.", "At a charge of −1, it has 5 O at 2.00 to 2.20 Å, where Mg had 5 O at 1.97 to 2.08 Å. At a charge of 0 the defect has the localised hole. It is shared by two O, which close from 2.61 to 2.47 Å and hold 45% and 23% of its orbital.", "At a charge of 0 the defect can capture an electron from the conduction-band bottom, which frees 3.73 eV. The atoms then move, by 2.9 amu^½ Å in mass-weighted distance, and give 1.06 eV to phonons, so the emission peaks at 2.67 eV. Of that relaxation, 0.40 eV is the correction for the cell's size, mostly for the ions' polarisation beyond it. The motion and its forces are only those within the cell. By the forces that set off that motion, the phonons' mean energy is 54 meV, and so the Huang–Rhys factor is 20. That makes the band 0.57 eV wide at half its height in the cold, and 0.64 eV at 300 K. The two states' parabolas cross 1.7 eV up, which is the classical barrier to capture without light. Any error in HSE06's gap passes into these energies. Stiff modes rule the phonons' mean energy, so the Huang–Rhys factor is a lower bound. The electron is taken from its band's edge, though by this method it first traps itself in this crystal, by 0.45 eV, which would lower the zero-phonon line by as much. In our tests in GaN, this method's emission peaks were 0.15 to 0.9 eV too low.", "These further numbers aren't settled. A state at a charge of +1 isn't counted, since this method can't put a further, loosely held hole on the same footing as the trapped first one. If it is counted, then by r²SCAN's own states, at +1, 0 and −1, without the trapped one, (+1/0) lies 0.34 eV above the valence-band top.", "By this method a hole also traps itself in the perfect crystal, by 0.78 eV, so no more than the rest of its depth binds it to the defect.", "O₂ is taken as no richer than at 1000 K and 1 bar, and all else is at 0 K. With the Fermi level less than 2.18 eV below the conduction-band bottom its energy is below zero, so it would form until it had pushed the Fermi level back.", "The remaining notes are on the crystal's structure and ground state.", "The ground state's band edges weren't searched for again with spin–orbit coupling, so its gap with that may be too wide.", "Without spin–orbit coupling, a wide gap in r²SCAN of an oxide of Bi is typically within about 10% of the measured edge of absorption."]}, "run_times": {"this_property": ["Our DFT code, r²SCAN single point (40 atoms, 24 k-points): 18 s on 4 vCPUs (AMD EPYC).", "Our DFT code, HSE06 single point with band energies (40 atoms, 18 k-points, bands at 3 k-points): 3.0 min on 16 vCPUs (AMD EPYC).", "Our DFT code, r²SCAN single point with band energies (40 atoms, 54 k-points, bands at 4 k-points): 22 s on 16 vCPUs (Intel Xeon).", "Our DFT code, r²SCAN DFPT Γ-point phonons, permittivity and Born charges with their ground state (40 atoms, 24 k-points, further k-points of its own for the field's response): 3.3 min on 16 vCPUs (AMD EPYC).", "pydefect, finite-size charge corrections, 18 runs: 2 to 5 s each on 4 vCPUs, summing to 50 s.", "Its runs, timed or not, include those on the perfect crystal, and any on an element, but not those behind its hull of competing phases."]}}